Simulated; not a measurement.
{"formula": "Ni6ZnSb", "space_group": "P-6m2", "property": "magnetic ground state among collinear orders", "method": {"name": "r²SCAN", "program": "dft", "known_error": "On metals of V to Ni other than oxides and halides in our tests, it told rightly whether a magnet has a net moment or is an antiferromagnet in 82 of 96, made strong magnets' net moments 14% too large on average, and gave moments to 13 of 22 that have no magnetic order. Its competing phases and elements may have used any of our builds. Put on one zero, their energies agreed within 0.13 meV per atom in nine of ten, but about one magnetic run in fifty ended in another state."}, "notes": ["The moments are spins alone, and a site's is that within a sphere whose radius is about 0.4 of its atom's shortest bond.", "A label such as Ni1 counts that element's sites, in the structure's order.", "The values with spin–orbit coupling rest on a further run, with no atom moved and the spins started along c. All the others leave it out.", "Plain r²SCAN's moments in the antiferromagnetic metals that we tested were about right where the measured ones are large, but 1 to 2 μB too high where those are about 2 μB or less. Plain r²SCAN also gives moments, small or large, to many metals that have no magnetic order."], "caution": "Some of these results are doubtful; see the notes after them.", "structure": {"cell": {"a": 5.14, "c": 4.123}, "sites": [["Ni", "3j", 0.5075, 0.4925, 0], ["Ni", "3k", 0.8315, 0.1685, 0.5], ["Zn", "1a", 0, 0, 0], ["Sb", "1d", "1/3", "2/3", 0.5]], "relaxed_in": "r²SCAN", "starting_structure": "a calculated one from the Open Quantum Materials Database"}, "values": {"magnetic_order": "antiferromagnetic", "kind_of_order_is_decided_in_this_method": false, "net_moment_μB_per_formula_unit": 0.0, "site_moments_μB": {"Ni1": [0.32, -0.32, 0.26, -0.26], "Ni2": [0.29, -0.29, 0.25, -0.25]}, "with_spin_orbit": {"sizes_of_spin_moments_μB": {"Ni": 0.27}}, "without_it_on_the_same_k_points": {"sizes_of_spin_moments_μB": {"Ni": 0.29}}, "list_of_orders": [{"order": "the ground state's order (spins opposed in 2/3 of the Ni2–Ni2 pairs at 2.59 Å)", "energy_meV_per_magnetic_atom": -3.3}, {"order": "parallel spins (0.1 μB on Ni)", "energy_meV_per_magnetic_atom": 0}, {"order": "no moments", "energy_meV_per_magnetic_atom": 0.6}]}, "ground_state": {"method": "r²SCAN", "program": "dft", "energy_above_hull_meV_per_atom": 24}, "notes_on_the_results": {"notes": ["By their coarse meshes of k-points, the list's energies can be several meV off.", "The magnetic order is undecided, since the lowest states are too close to rank with confidence. One of them has a net moment of 0.5 μB per formula unit, and the values are for another. Spins are parallel out to 2.54 Å, and opposed in 2/3 of the Ni2–Ni2 pairs at 2.60 Å and in 2/3 of the Ni1–Ni1 pairs at 2.69 Å. DFT often gives a metal weak moments that the real one lacks, so this one's may not be real.", "This is the lowest state found from 13 collinear starts. The list's distances and energies, per Ni, are from rougher runs with fewer k-points, on the structure relaxed from parallel spins. With the two compared states relaxed and with the full k-points, this state lies 3.9 meV per Ni below parallel spins."]}}